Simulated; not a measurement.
{"formula": "Ca2PbAlF9", "space_group": "P-1", "property": "band gap under pressure", "method": {"name": "r²SCAN+rVV10, from cells of slightly less and more volume with the shape and atoms relaxed, at 0 K", "program": "dft", "known_error": "In our tests of r²SCAN on nine mostly stiff crystals without moments, the gap's dE/d ln V was on average 1.0 eV from the measured one and its dE/dP 7 meV per GPa, though a soft crystal's error per GPa can be many times that."}, "notes": ["The slopes leave out spin–orbit coupling, which can change them.", "The remaining notes are on the crystal's structure and ground state.", "Without spin–orbit coupling, the gap in r²SCAN+rVV10 of a halide of Tl or Pb is typically about 10% too narrow.", "With spin–orbit coupling a gap in r²SCAN+rVV10 is usually too narrow, so it needn't be nearer the real one than the gap without."], "values": {"gap_slope_with_pressure_meV_per_GPa": 19.6, "gap_slope_with_log_volume_eV": -1.35, "least_direct_gap_slope_with_log_volume_eV": -1.35, "hydrostatic_bulk_modulus_GPa": 68.8}, "structure": {"cell": {"a": 5.318, "b": 5.321, "c": 12.128, "alpha": 91.74, "beta": 100.88, "gamma": 91.45}, "sites": [["Ca", "2i", 0.0417, 0.2587, 0.1144], ["Ca", "2i", 0.4493, 0.2344, 0.8861], ["Pb", "2i", 0.2771, 0.7761, 0.6043], ["Al", "2i", 0.2042, 0.7074, 0.3188], ["F", "2i", 0.0415, 0.9089, 0.4018], ["F", "2i", 0.0855, 0.3915, 0.7783], ["F", "2i", 0.1538, 0.4496, 0.4053], ["F", "2i", 0.2506, 0.0108, 0.0054], ["F", "2i", 0.2516, 0.507, 0.001], ["F", "2i", 0.2547, 0.8874, 0.7897], ["F", "2i", 0.2591, 0.9518, 0.2251], ["F", "2i", 0.3732, 0.4977, 0.2351], ["F", "2i", 0.4954, 0.2029, 0.592]], "relaxed_in": "r²SCAN+rVV10", "starting_structure": "a measured one from the Crystallography Open Database"}, "ground_state": {"method": "r²SCAN+rVV10", "program": "dft", "energy_above_hull_meV_per_atom": 0, "band_gap_eV": 6.43, "band_gap_with_spin_orbit_eV": 5.73, "magnetic_order": "none"}, "notes_on_the_results": {"notes": ["With 2% less and more volume (steps of 0.02 in ln V), and the shape and atoms relaxed, the pressure changes by +1.47 and −1.28 GPa, which is a bulk modulus of 68.8 GPa. Each 1% of volume changes a by 0.35%, b by 0.36% and c by 0.28%, and the angles too.", "The r²SCAN+rVV10 gap changes by +25 meV when squeezed and by −29 meV when stretched, so dE/d ln V is −1.35 eV and dE/dP is 19.6 meV per GPa.", "The gap stays direct, so the least direct gap has nearly the same slope."]}, "run_times": {"this_property": ["r²SCAN+rVV10 relaxation in a fixed cell, 9 runs (26 atoms, 140 k-points): from 27 s (1 step) to 67 s (6 steps) on 16 vCPUs (AMD EPYC), summing to 7.8 min.", "r²SCAN+rVV10 single point with band energies, 3 runs (26 atoms, 32 k-points, bands at 56 k-points): 9 to 14 s each on 16 vCPUs (AMD EPYC), summing to 37 s.", "Together these used 2.3 vCPU-hours."]}}